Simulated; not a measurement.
{"step": "Rh(C2H4)2(acac)* → Rh(CH3C(O)CHC(CH2)O)(C2H4)2* + H*", "covered_by": "O*, 14 in the cell, or 7.9 a nm²", "abbreviations": {"acac": "acetylacetonate, C5H7O2"}, "face": "Rh(211)", "about": "Part of a network of reactions for the thermal atomic layer deposition of Rh on itself. The slab was cut from the crystal at rev-vdW-DF2's lattice (a = 3.811 Å), and is 8.4 Å thick, with its lowest 50% of atoms held. It has (111) terraces three atoms wide, between (100) steps. In rev-vdW-DF2's tests of this slab with Cl, CO and an adatom, a finer k-mesh than the energies' moved an energy of adsorption by up to 0.02 eV (1.3%), a wider cell (where the site was the same) by 0.006 eV (0.4%), and more held layers by 0.03 eV (1.7%), where the percentages are of those energies' mean size. The clean slab has no moment in rev-vdW-DF2, but r²SCAN+rVV10 has a magnetic state that is 2 meV an atom lower, which isn't used.", "method": "Plane-wave PAW DFT in our DFT code. rev-vdW-DF2 made the structures and vibrations, from starts that learned potentials proposed, and r²SCAN+rVV10, optB88-vdW and RPBE are single points on those structures. optB88-vdW is close kin to rev-vdW-DF2, so their agreement shows little. RPBE has no dispersion, so it binds large fragments too weakly, to the slab and to each other. A star marks what is adsorbed. Energies are electronic, with no zero-point energy unless they say so. PET-MAD ran with D3 dispersion. The slab is Rh120, with its lowest 60 atoms held, in a cell of 1.78 nm² by 27.5 Å, with a dipole correction. Its k-mesh is 2×2 shifted for structures and 2×2 shifted for energies, which are extrapolated from a Gaussian smearing of 0.2 eV. Each energy had a search for lower electronic states. rev-vdW-DF2's also tested for a magnet, and the other methods have spin only where it found one. In a bond or a structure the slab's atoms are marked (s) and the layer's (l), and z is from the slab's highest atom under the layer alone. Atoms count as bonded within 1.22 times the sum of their covalent radii plus 0.1 Å, and hollows of different stacking aren't told apart. Wavenumbers are with the slab held still, so by the reduced mass the stretch of a bond to one of its atoms is too low, by up to about half where that atom is much the lighter. The layer is held still too, so the stretch of a heavy atom's bond to one of its light atoms can be several times too low. The layer's copies are spectators, and whatever the equation names is added to them. Every structure has that same count, which stay whole on the slab but are arranged anew, and its energy is taken against the layer alone, as its own search arranged it, which needn't be the lowest way. What is added can squeeze the spectators into the rest of a small cell, which can cost more than on a wide face at this coverage. Only a metal atom that is added, bare or in a complex, may bond to spectators, and not if one of its ligands is their like. Any other bond to one counts as another species, and so as another step. Whether such a layer would form, or last at a process's temperature, isn't tested here. Each reactant and product is at its lowest found, in a cell of its own with the whole layer. But Rh(C2H4)2(acac)* was sought by landing the free molecule, so a lower form may lie behind a barrier. A path may pass through such a form, and the values still count from the given one.", "the_layer_alone_in_rev-vdW-DF2": {"copies_by_their_bonds": {"O to 3 Rh": 13, "O to 2 Rh": 1}}, "search": "The learned potential PET-MAD began 18 scans and 40 guesses with the bonds half made, tried tops in 64 further arrangements of the spectators, and refined the lowest. DFT tried 1 of its lowest paths, and a lower one may exist. Moves between sites, of the spectators too, are taken to be faster than the step.", "known_errors": ["Against 15 barriers of small molecules on Ru, Rh, Ir and NiAl, derived from measurements (three are those of functionals that match molecular beams, one of them RPBE), the mean absolute error was 0.41 eV (46% of the mean size) in rev-vdW-DF2, 0.50 (55%) in r²SCAN+rVV10, 0.35 (39%) in optB88-vdW and 0.16 (18%) in RPBE. On average rev-vdW-DF2 put the 7 from the gas 0.56 eV (77%) too low, the 5 splittings on the surface 0.29 eV (31%) too low and the 3 recombinations 0.28 eV (22%) too high. In rev-vdW-DF2, 29 differences between them of over 0.2 eV (0.87 on average) were 58% off, and 86% had the right sign. So rev-vdW-DF2 missed our pass mark (0.2 eV and 25%, with differences under 50% off and 85% right in sign). RPBE met it. Trends between faces are barely tested. No measured case had a halogen, a precursor or a large ligand, or was on Mo or a silicide.", "In all 26 whole reactions that were checked against tabulated enthalpies (of metal halides, carbonyls and RuO₄), all four methods put the way from the gaseous precursor to the film too far uphill, by a mean 1.6 to 1.9 eV a molecule (47% to 57% of the mean size). Their spread doesn't show this error, and how it's shared among the steps is unknown.", "That check is of clean faces. Among spectators only two values were checked, water's binding among O on Ru and CO's barrier to burning among O on Rh (with 0.44 of a layer, against the measured 0.5), and the mean absolute error was 0.18 eV (20% of the mean size) in rev-vdW-DF2, 0.33 (37%) in r²SCAN+rVV10, 0.18 (21%) in optB88-vdW and 0.27 (30%) in RPBE. These are too few for a pass.", "A lower arrangement may exist. A fragment that is no step's reactant has seldom had such a start.", "Of 161 random states and tops on covered faces, a search twice as long from another seed found one lower by over 0.1 eV for 29 (18%), by 1.12 eV at most, and only a higher one for 25. It found one for 1 of the 2 that had none.", "In 14 random cases with no spin in the narrower cells, VASP's r²SCAN+rVV10 gave the saddles' heights over their two ends within 0.008 eV of this program's on average (1.0% of their mean size), and 0.04 eV at worst."], "outcome": "The top is a saddle that was converged on DFT's forces, with a negative curvature along its mode. DFT relaxations from its two sides gave the structures before and after it. Those could stop at 0.05 eV/Å, so either may be a shelf and no true minimum.", "top_above_the_reactants_eV": {"covered": {"rev-vdW-DF2": 1.53, "r²SCAN+rVV10": 1.46, "optB88-vdW": 1.67, "RPBE": 1.91, "range": "0.45 eV, 27% of their mean size (0.21 eV without RPBE)"}, "clean": {"rev-vdW-DF2": 0.34, "r²SCAN+rVV10": 0.31, "optB88-vdW": 0.42, "RPBE": 0.48}}, "top_above_the_free_molecule_eV": {"covered": {"rev-vdW-DF2": -0.13, "r²SCAN+rVV10": -0.58, "optB88-vdW": -0.31, "RPBE": 2.24, "range": "2.82 eV, 346% of their mean size (0.45 eV without RPBE)", "signs": "differ, but only by RPBE's"}, "clean": {"rev-vdW-DF2": -2.42, "r²SCAN+rVV10": -3.07, "optB88-vdW": -2.34, "RPBE": 0.44}}, "rise_of_the_top_from_the_clean_face_eV": {"rev-vdW-DF2": 2.29, "r²SCAN+rVV10": 2.49, "optB88-vdW": 2.03, "RPBE": 1.8, "range": "0.69 eV, 32% of their mean size (0.46 eV without RPBE)", "signs": "agree"}, "rates": {"about": "By transition-state theory, at kT/h over the highest in free energy of the top and the two sides, with no tunnelling, diffusion or count of equivalent paths. Where two fragments meet, a constant is per site, and is to be multiplied by both coverages. The adsorbate's atoms vibrate harmonically on a rigid slab, with imaginary modes and those under 50 cm⁻¹ raised to that, which understates the entropy of what is loosely bound. They leave out the layer's own vibrations and the entropy of its arrangements. The products apart have no energy here, so no rise to them is counted.", "°C": [200, 300, 400], "forward": {"rev-vdW-DF2_zero_point_change_to_the_top_eV": -0.15, "rev-vdW-DF2_prefactor_over_the_top_at_300_°C_per_s": "1.8e+12", "log10_rate_constant_per_s": {"rev-vdW-DF2": [-2.4, 0.2, 2.0], "r²SCAN+rVV10": [-1.7, 0.7, 2.5], "optB88-vdW": [-4.0, -1.1, 0.9], "RPBE": [-6.5, -3.2, -0.9], "range": [4.8, 3.9, 3.4], "range_without_RPBE": [2.3, 1.8, 1.6]}}, "from_the_gas": {"about": "Of an ideal gas that is trapped at every collision, and then either leaves or takes this step, on 15 sites a nm². It assumes a free way to where the path begins, which may be a ready hole in the layer, so the real chance may be orders of magnitude lower.", "collisions_per_site_and_s_at_10_Pa": [5000.0, 4600.0, 4200.0], "log10_chance_per_collision_if_the_way_in_is_free": {"rev-vdW-DF2": [-4.9, -5.2, -5.3], "r²SCAN+rVV10": [-0.4, -1.2, -2.0], "optB88-vdW": [-2.9, -3.5, -3.9], "RPBE": [-30.1, -26.0, -23.1], "range": [29.7, 24.8, 21.1], "range_without_RPBE": [4.5, 4.0, 3.3]}}}, "in_rev-vdW-DF2": {"apart": {"Rh(C2H4)2(acac)*": "C to 1 Rh"}, "along_the_path": {"before": {"eV_against_the_top_on_the_structures_mesh": -1.28, "parting_C14–H16_Å": 1.1, "bonded": "C to 1 Rh; Rh to a spectator's O"}, "top": {"eV_against_the_top_on_the_structures_mesh": 0.0, "parting_C14–H16_Å": 1.58, "bonded": "C to 1 Rh (×2); H to 1 Rh; Rh to a spectator's O"}, "after": {"eV_against_the_top_on_the_structures_mesh": -0.53, "parting_C14–H16_Å": 2.83, "bonded": "C to 1 Rh (×2); H to 2 Rh; Rh to a spectator's O"}}, "at_the_top": {"bonds_to_the_slab_Å": {"C14–Rh(s)": [2.26], "H16–Rh(s)": [1.59], "C20–Rh(s)": [2.14]}, "own_bonds_Å": {"Rh1–C2": 2.11, "Rh1–C5": 2.09, "C2–C5": 1.43, "Rh1–C8": 2.13, "Rh1–C11": 2.14, "C8–C11": 1.39, "C14–C18": 1.46, "Rh1–O19": 2.04, "C18–O19": 1.27, "C18–C20": 1.46, "C20–C22": 1.46, "C22–C23": 1.51, "Rh1–O27": 2.23, "C22–O27": 1.25}, "bader_charge_e": 0.55, "bader_charges_e": {"Rh1": 0.88, "C2": -0.07, "C5": -0.09, "C8": -0.08, "C11": -0.07, "C14": -0.11, "C18": 0.79, "O19": -1.07, "C20": -0.13, "C22": 0.86, "C23": 0.01, "O27": -1.08}, "work_function_eV": {"the_layer_alone": 5.82, "with_it": 4.89}, "wavenumbers_cm-1": "869i 27 44 56 68 83 90 116 125 138 159 174 192 223 240 261 273 302 333 372 405 409 415 424 441 493 503 552 567 662 677 696 723 791 804 827 872 892 899 913 936 948 964 968 987 997 999 1032 1071 1161 1163 1174 1177 1212 1238 1339 1384 1400 1406 1411 1424 1426 1470 1484 1492 1545 1963 2939 2992 2996 3005 3012 3027 3038 3041 3049 3076 3088 3089 3116 3122", "to_the_nearest_spectators_Å": ["Rh1–O(l) 2.18", "H16–O(l) 2.02", "H13–O(l) 2.24"], "structure_Å": "Rh1 0.00 0.00 3.00; C2 0.03 -1.95 3.81; H3 -0.81 -2.59 3.56; H4 1.01 -2.37 3.56; C5 -0.07 -0.97 4.85; H6 -1.01 -0.83 5.38; H7 0.82 -0.70 5.43; C8 -1.95 0.85 2.99; H9 -2.15 1.30 3.97; H10 -1.95 1.54 2.14; C11 -2.06 -0.53 2.81; H12 -2.40 -1.16 3.64; H13 -2.17 -0.98 1.82; C14 4.02 -0.07 1.85; H15 4.24 -1.11 2.10; H16 4.14 0.47 0.37; H17 4.91 0.57 1.90; C18 2.83 0.49 2.49; O19 2.02 -0.33 3.04; C20 2.63 1.93 2.42; H21 3.56 2.50 2.29; C22 1.58 2.64 3.15; C23 1.84 4.07 3.52; H24 0.90 4.64 3.48; H25 2.59 4.54 2.87; H26 2.22 4.10 4.55; O27 0.50 2.12 3.49; Rh(s) 2.93 -0.46 -0.09; Rh(s) 1.85 1.95 0.42; O(l) 0.38 0.73 0.99; O(l) 6.11 0.32 -0.05; O(l) -2.55 0.28 0.00"}}, "notes": ["Rh(C2H4)2(acac)* is bound differently on the clean face (Rh to 2 Rh; C to 1 Rh (×3); H to 1 Rh; O to 1 Rh (×2)), so the two faces' values are of unlike states.", "The two faces' tops are bound in unlike ways, so their difference includes a change of path.", "In RPBE the reactant lies above the free molecule at this structure, so barriers and rates from that state mean little there."], "doubts": ["The barrier to getting through the layer from the gas has no estimate here, and may be what limits this step.", "Some of these results are doubtful; see the notes after them."], "notes_on_the_results": {"doubts": ["Rh(C2H4)2(acac)*, with the layer, moves an atom of the slab by about 0.85 Å, so it doesn't simply lie on the face as that was cut.", "The top, with the layer, moves an atom of the slab by about 0.91 Å, so it doesn't simply lie on the face as that was cut."]}, "run_times": ["a search for a fragment's layers with the learned potential PET-MAD (160 atoms): 5,590 s on 16 vCPUs (Intel Xeon).", "anneals by molecular dynamics, and relaxations with a learned potential, and not DFT (134 atoms): 45 s on one shared H100.", "relaxations with a learned potential, and not DFT (134 atoms): 1 s on one shared H100.", "rev-vdW-DF2 relaxation of a slab in our DFT code, 5 runs (134 atoms): 206 to 1,100 s each on 16 vCPUs (AMD EPYC, Intel Xeon).", "rev-vdW-DF2 single point on a slab in our DFT code, with a search for lower electronic states, 4 runs (134 to 161 atoms): 84 to 604 s each on 16 vCPUs (AMD EPYC).", "a search for a fragment's poses with the learned potential PET-MAD (147 atoms): 2,095 s on 16 vCPUs (AMD EPYC).", "a search for a step's saddles with the learned potential PET-MAD, 2 runs (147 to 161 atoms): 1,754 to 1,991 s each on 16 vCPUs (AMD EPYC).", "a search for a fragment's poses among spectators with the learned potential PET-MAD (161 atoms): 3,212 s on 16 vCPUs (AMD EPYC).", "rev-vdW-DF2 search for a saddle and its ends in our DFT code, with the learned potential PET-MAD choosing the steps (161 atoms): 3,480 s on 16 vCPUs (AMD EPYC).", "r²SCAN+rVV10 single point on a slab in our DFT code, with a search for lower electronic states, 2 runs (134 to 161 atoms): 374 to 945 s each on 16 vCPUs (AMD EPYC, Intel Xeon).", "optB88-vdW single point on a slab in our DFT code, with a search for lower electronic states, 2 runs (134 to 161 atoms): 98 to 125 s each on 16 vCPUs (AMD EPYC).", "RPBE single point on a slab in our DFT code, with a search for lower electronic states, 2 runs (134 to 161 atoms): 69 to 134 s each on 16 vCPUs (AMD EPYC, Intel Xeon).", "rev-vdW-DF2 force constants of an adsorbate by finite differences in our DFT code, 5 runs (161 atoms): 1,810 to 2,632 s each on 16 vCPUs (AMD EPYC)."]}